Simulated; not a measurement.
{"formula": "Y2Co2Si2C", "space_group": "C2/m", "property": "magnetic moments under pressure", "method": {"name": "r²SCAN, from cells of slightly less and more volume with the shape and atoms relaxed, at 0 K", "program": "dft", "known_error": "In our tests of r²SCAN on three strongly magnetic metals, the net moment's fall with pressure was within 12% of the measured one in two of them, but three times too small in YFe₂, and in 29 crystals whose d ln m/d ln V was 1 or more, another meta-GGA found no magnetic order in half, and typically differed by a factor of two in the rest."}, "notes": ["The remaining notes are on the crystal's structure and ground state.", "r²SCAN can give a metal moments that are too large, or that the real one lacks, and can choose the wrong order."], "values": {"log_moment_slope_with_log_volume": 4.2, "hydrostatic_bulk_modulus_GPa": 126}, "structure": {"cell": {"a": 10.583, "b": 3.884, "c": 6.789, "beta": 129.98}, "sites": [["Y", "4i", 0.438, 0, 0.703], ["Co", "4i", 0.1983, 0, 0.089], ["Si", "4i", 0.158, 0, 0.7091], ["C", "2a", 0, 0, 0]], "relaxed_in": "r²SCAN", "starting_structure": "a calculated one from the Open Quantum Materials Database"}, "ground_state": {"method": "r²SCAN", "program": "dft", "energy_above_hull_meV_per_atom": 0, "magnetic_order": "antiferromagnetic"}, "notes_on_the_results": {"notes": ["With 2% less and more volume (steps of 0.02 in ln V), and the shape and atoms relaxed, in the same magnetic order, the pressure changes by +2.63 and −2.41 GPa, which is a bulk modulus of 126 GPa. Each 1% of volume changes a by 0.37%, b by 0.29% and c by 0.32%, and the angles too.", "The integral of the spin density's size, which is 0.25 μB per atom, changes by −9.00% when squeezed and by +7.80% when stretched, so d ln m/d ln V is 4.20."]}, "run_times": {"this_property": ["r²SCAN relaxation in a fixed cell, 7 runs (14 atoms, 480 k-points, spin-polarised): from 36 s (2 steps) to 70 s (4 steps) on 16 vCPUs (AMD EPYC), summing to 6.2 min."]}}